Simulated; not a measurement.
{"formula": "Y2Ga4Al3", "space_group": "Cmce", "property": "optical response and colour of a metal", "method": {"name": "r²SCAN", "program": "dft", "known_error": "In our tests on 21 metals, its reflectance near 633 nm missed the measured one by 4 percentage points in the median, but by 19 to 28 in copper, TiN and AuAl₂, and in an earlier test by 38 in VN."}, "notes": ["The spectrum is that of independent particles, without local fields or spin–orbit coupling. The free electrons' damping isn't calculated, but taken as 0.1 eV. The transitions between bands are smeared by 0.1 eV, and their lifetimes, which would smooth peaks and dips, are left out.", "A reflectance is a flat surface's at normal incidence, and the colour is that of its mirror reflection in daylight. They and ε are means over polarisations. The film is free-standing and has that mean ε, and the sunlight is AM1.5G. The sphere is far smaller than the wavelength, and a value for a range is a mean over photon energy.", "The lowest plasmon is taken as the first energy at which ε₁ rises through zero with an ε₂ under 2, or under 5 if that zero is sharp. The strongest peak of energy loss can lie far higher. Over 8 eV ε₁ often grazes zero, so the plasmon can be many eV wide, and another zero could have counted. Its energy hasn't been tested against measurement."], "values": {"unscreened_plasma_energy_of_free_electrons_eV": 4.16, "least_unscreened_plasma_energy_over_polarisations_eV": 3.25, "polarisation_of_plasmon_and_onset": "along a", "lowest_plasmon_eV": 14.4, "interband_onset_eV": null, "reflectance_percent": {"450 nm": 63, "550 nm": 64, "633 nm": 66, "650 nm": 66}, "permittivity_at_633_nm": {"ε1": -8.4, "ε2": 32}, "interband_ε2": {"0.5 eV": 110, "0.75 eV": 64, "1 eV": 45, "1.25 eV": 44, "1.5 eV": 40, "2 eV": 31, "3 eV": 20, "5 eV": 6.6}, "plasmonic_quality_−ε1/ε2_at_633_nm": 0.26, "colour_CIELAB": {"L*": 84, "a*": 1, "b*": 1, "C*": 1}, "sunlight_absorbed_by_an_opaque_piece_percent": 33, "daylight_through_a_10_nm_film_percent": 14, "width_of_hyperbolic_range_eV": 0.0, "absorption_of_a_small_sphere_in_water_um2_per_um3": {"400 to 700 nm": 10, "700 to 1350 nm": 3.3}, "mean_interband_ε2_from_800_to_2500_nm": 56}, "structure": {"cell": {"a": 5.752, "b": 15.275, "c": 7.771}, "sites": [["Y", "8f", 0, 0.112, 0.4117], ["Ga", "8e", 0.25, 0.4478, 0.25], ["Ga", "8f", 0, 0.181, 0.0372], ["Al", "4a", 0, 0, 0], ["Al", "8e", 0.25, 0.2804, 0.25]], "relaxed_in": "r²SCAN", "starting_structure": "a calculated one from the Alexandria database"}, "ground_state": {"method": "r²SCAN", "program": "dft", "energy_above_hull_meV_per_atom": 26, "magnetic_order": "none"}, "notes_on_the_results": {"notes": ["The free electrons' plasma energy is 4.16 eV (4.8 along a, 3.3 along b and 4.3 along c). The plasmon is given for light polarised along a, where the crystal conducts best. With the transitions between bands, the lowest plasmon lies at 14.40 eV, where that polarisation's ε₁ rises through zero and ε₂, with the free electrons' part, is 0.10.", "For light polarised along a, the ε₂ of the transitions between bands is already over 1 at 0.3 eV, the lowest energy that is looked at, so no onset is given. A clear window, in which it stays under 1 just above the plasmon, is looked for only where the plasmon lies under 5 eV.", "At 633 nm, depending on the polarisation, it reflects 66% along a, 65% along b and 67% along c, a contrast of 2 points.", "The absorption of a small sphere of it in water has no strong, clear peak between 0.5 and 5 eV, but rises to 61 μm² per μm³ by 5 eV. The sphere's plasmon needs ε₁ near −3.5 and a small ε₂.", "From 0.99 eV to 1.71 eV, ε₁ is negative for one polarisation and positive for another. But to count as hyperbolic it has to be larger in size than ε₂ in both, and no such range is 0.05 eV wide. Within that stretch it comes nearest at 1.28 eV, where ε is −17 + 51i along a, 10 + 40i along b and −4.9 + 40i along c."]}, "run_times": {"this_property": ["r²SCAN single point with independent-particle optics (18 atoms, 192 k-points, 96-point k-mesh for the optics, 204 bands, k·p interpolation between the k-points): 44 s on 16 vCPUs (AMD EPYC)."]}}